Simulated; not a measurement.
{"step": "Ni(iPr-dad)* + O* → Ni* + CH3CH(CH3)NCH(O)CHNCH(CH3)CH3*", "abbreviations": {"iPr-dad": "1,4-diisopropyl-1,4-diazabutadiene, C8H16N2"}, "face": "Ni(111)", "about": "Part of a network of reactions for the thermal atomic layer deposition of Ni on itself. The slab was cut from the crystal at rev-vdW-DF2's lattice (a = 3.497 Å), and is 6.1 Å thick, with its lowest 50% of atoms held. It's a magnet in rev-vdW-DF2, with up to 0.7 μB on an atom, and the learned potentials that proposed its structures take no spin. In rev-vdW-DF2's tests of this slab with Cl, CO and an adatom, a finer k-mesh than the energies' moved an energy of adsorption by up to 0.01 eV (0.8%), a wider cell (where the site was the same) by 0.007 eV (0.4%), and more held layers by 0.01 eV (0.6%), where the percentages are of those energies' mean size. r²SCAN+rVV10 makes the clean slab a stronger magnet than rev-vdW-DF2 does (0.81 μB an atom against 0.65), and can stand apart on it: counted from CH₄ and H₂, it puts a C atom 0.48 eV higher, against at most 0.13 on the pure metals without spin.", "method": "Plane-wave PAW DFT in our DFT code. rev-vdW-DF2 made the structures and vibrations, from starts that learned potentials proposed, and r²SCAN+rVV10, optB88-vdW and RPBE are single points on those structures. optB88-vdW is close kin to rev-vdW-DF2, so their agreement shows little, and RPBE has no dispersion, so it binds large fragments too weakly. A star marks what is adsorbed. Each fragment is alone in its cell on a clean face, where a film that grows is crowded and rough. Energies are electronic, with no zero-point energy unless they say so. The slab is Ni100, with its lowest 50 atoms held, in a cell of 1.32 nm² by 25 Å, with a dipole correction. Its k-mesh is 2×2 shifted for structures and 2×2 shifted for energies, which are extrapolated from a Gaussian smearing of 0.2 eV. Each energy had a search for lower electronic states. rev-vdW-DF2's also tested for a magnet, and the other methods have spin only where it found one. Wavenumbers are with the slab held still, so by the reduced mass the stretch of a bond to one of its atoms is too low, by up to about half where that atom is much the lighter. Reactants and products are each at their lowest found, and apart, from runs that aren't among those timed here. Atoms count as bonded within 1.22 times the sum of their covalent radii plus 0.1 Å, and hollows of different stacking aren't told apart.", "search": "The learned potential PET-MAD began 64 scans, and refined the lowest. Another learned potential climbed from 32 copies of the lowest tops. DFT tried 1 of the lowest paths, and a lower one may exist. Moves between sites and conformers are taken to be faster than the step. One calculator jumped between all these structures, which is the likely cause of any warning on its trajectory's energy.", "known_errors": ["Against 15 barriers of small molecules on Ru, Rh, Ir and NiAl, derived from measurements (three are those of functionals that match molecular beams, one of them RPBE), the mean absolute error was 0.41 eV (46% of the mean size) in rev-vdW-DF2, 0.50 (55%) in r²SCAN+rVV10, 0.35 (39%) in optB88-vdW and 0.16 (18%) in RPBE. On average rev-vdW-DF2 put the 7 from the gas 0.56 eV (77%) too low, the 5 splittings on the surface 0.29 eV (31%) too low and the 3 recombinations 0.28 eV (22%) too high. In rev-vdW-DF2, 29 differences between them of over 0.2 eV (0.87 on average) were 58% off, and 86% had the right sign. So rev-vdW-DF2 missed our pass mark (0.2 eV and 25%, with differences under 50% off and 85% right in sign). RPBE met it. Trends between faces are barely tested. No measured case had a halogen, a precursor or a large ligand, or was on Mo or a silicide.", "In all 26 whole reactions that were checked against tabulated enthalpies (of metal halides, carbonyls and RuO₄), all four methods put the way from the gaseous precursor to the film too far uphill, by a mean 1.6 to 1.9 eV a molecule (47% to 57% of the mean size). Their spread doesn't show this error, and how it's shared among the steps is unknown.", "A random 162 steps were searched again on PET-MAD alone, about three times as hard and from another seed. In rev-vdW-DF2 its top was over 0.1 eV lower (about 14% of a typical barrier) in 24, and that much higher in 11. Only 10 of the lower ones were converged saddles that lead to the products, and those were at most 0.5 eV lower.", "As a test of the program alone, VASP made r²SCAN+rVV10 single points on the same structures for 1099 steps of smaller fragments without spin. Its barriers differed from our DFT code's by a mean 0.004 eV (0.6% of their mean size), and by at most 0.03."], "outcome": "The top is a saddle that was converged on DFT's forces, with a negative curvature along its mode. DFT relaxations from its two sides gave the structures before and after it. Those could stop at 0.05 eV/Å, so either may be a shelf and no true minimum. It's the highest point of a path of several stages, not all of which DFT followed.", "top_above_the_reactants_eV": {"rev-vdW-DF2": 1.8, "r²SCAN+rVV10": 1.78, "optB88-vdW": 1.8, "RPBE": 1.93, "range": "0.15 eV, 8% of their mean size (0.02 eV without RPBE)"}, "reaction_energy_eV": {"rev-vdW-DF2": 1.47, "r²SCAN+rVV10": 1.25, "optB88-vdW": 1.41, "RPBE": 1.48, "range": "0.23 eV, 16% of their mean size (0.22 eV without RPBE)", "signs": "agree"}, "rates": {"about": "By transition-state theory, at kT/h over the highest in free energy of the top and the two sides, with no tunnelling, diffusion or count of equivalent paths. Where two fragments meet, a constant is per site, and is to be multiplied by both coverages. The adsorbate's atoms vibrate harmonically on a rigid slab, with imaginary modes and those under 50 cm⁻¹ raised to that, which understates the entropy of what is loosely bound.", "°C": [200, 300, 400], "forward": {"rev-vdW-DF2_zero_point_change_to_the_top_eV": -0.04, "rev-vdW-DF2_prefactor_over_the_top_at_300_°C_per_s": "1.2e+13", "log10_rate_constant_per_s": {"rev-vdW-DF2": [-5.7, -2.4, 0.0], "r²SCAN+rVV10": [-5.5, -2.2, 0.1], "optB88-vdW": [-5.8, -2.4, -0.1], "RPBE": [-7.1, -3.5, -1.0], "range": [1.6, 1.3, 1.1], "range_without_RPBE": [0.3, 0.2, 0.2]}}, "backward": {"rev-vdW-DF2_zero_point_change_to_the_top_eV": -0.07, "rev-vdW-DF2_prefactor_over_the_top_at_300_°C_per_s": "1.0e+13", "log10_rate_constant_per_s": {"rev-vdW-DF2": [10.2, 10.8, 11.2], "r²SCAN+rVV10": [8.1, 9.0, 9.6], "optB88-vdW": [9.5, 10.2, 10.7], "RPBE": [8.8, 9.6, 10.2], "range": [2.1, 1.8, 1.6], "range_without_RPBE": [2.1, 1.8, 1.6]}}}, "in_rev-vdW-DF2": {"apart": {"Ni(iPr-dad)*": "Ni to 4 Ni; N to 1 Ni; C to 1 Ni", "O*": "O to 3 Ni", "Ni*": "Ni to 3 Ni", "CH3CH(CH3)NCH(O)CHNCH(CH3)CH3*": "N to 1 Ni; O to 2 Ni; N to 2 Ni"}, "along_the_path": {"before": {"eV_against_the_top_on_the_structures_mesh": -1.45, "parting_Ni1–N12_Å": 1.9, "forming_C15–O28_Å": 3.71, "bonded": "Ni to 3 Ni; N to 1 Ni (×2); O to 3 Ni"}, "top": {"eV_against_the_top_on_the_structures_mesh": 0.0, "parting_Ni1–N12_Å": 2.07, "forming_C15–O28_Å": 1.92, "bonded": "Ni to 3 Ni; N to 1 Ni; N to 2 Ni; O to 2 Ni"}, "after": {"eV_against_the_top_on_the_structures_mesh": -0.49, "parting_Ni1–N12_Å": 2.07, "forming_C15–O28_Å": 1.44, "bonded": "Ni to 3 Ni; N to 1 Ni; N to 2 Ni; O to 2 Ni"}}, "at_the_top": {"bonds_to_the_slab_Å": {"Ni1–Ni(s)": [2.32, 2.37, 2.43], "N12–Ni(s)": [1.98], "N17–Ni(s)": [1.95, 2.23], "O28–Ni(s)": [1.92, 1.95]}, "own_bonds_Å": {"C2–C6": 1.53, "C6–C8": 1.53, "Ni1–N12": 2.07, "C6–N12": 1.5, "Ni1–C13": 1.99, "N12–C13": 1.36, "C13–C15": 1.48, "C15–N17": 1.36, "N17–C18": 1.5, "C18–C20": 1.53, "C18–C24": 1.53, "Ni1–O28": 1.98}, "bader_charge_e": -0.78, "bader_charges_e": {"Ni1": 0.43, "C2": 0.01, "C6": 0.3, "C8": 0.02, "N12": -1.0, "C13": 0.34, "C15": 0.58, "N17": -1.03, "C18": 0.31, "C20": 0.02, "C24": 0.01, "O28": -0.88}, "work_function_eV": {"clean": 5.34, "with_it": 4.05}, "d_band_centre_of_the_bonded_atoms_when_clean_eV": -1.46, "moment_of_the_cell_μB": {"clean": 64.57, "with_it": 64.6}, "largest_move_of_a_slab_atom_Å": 0.25, "wavenumbers_cm-1": "397i 58 70 78 87 93 102 118 134 154 188 192 196 212 224 234 247 250 270 288 324 366 370 389 403 440 477 490 549 565 677 760 795 834 884 897 899 915 922 923 947 976 1075 1096 1104 1111 1140 1144 1198 1220 1240 1275 1328 1340 1342 1355 1360 1361 1370 1411 1417 1420 1424 1427 1439 1442 1445 1448 2644 2787 2919 2922 2924 2925 2985 2988 2988 2989 2994 3003 3006 3007 3011 3022", "structure_Å": "Ni1 0.00 0.00 1.79; C2 1.85 1.66 3.85; H3 1.24 1.43 4.74; H4 2.79 2.11 4.20; H5 2.10 0.72 3.33; C6 1.16 2.63 2.89; H7 1.90 2.89 2.11; C8 0.71 3.93 3.56; H9 0.26 4.61 2.82; H10 1.57 4.44 4.02; H11 -0.03 3.73 4.35; N12 0.01 2.04 2.13; C13 -0.91 1.38 2.89; H14 -0.70 1.28 3.97; C15 -2.32 1.08 2.58; H16 -2.79 0.55 3.42; N17 -3.16 1.83 1.81; C18 -4.34 2.34 2.59; H19 -5.05 2.78 1.83; C20 -3.92 3.49 3.49; H21 -4.80 3.96 3.95; H22 -3.39 4.26 2.91; H23 -3.26 3.13 4.30; C24 -5.14 1.26 3.32; H25 -4.64 0.91 4.24; H26 -6.11 1.68 3.62; H27 -5.33 0.40 2.67; O28 -1.91 -0.45 1.49; Ni(s) -0.01 -1.65 0.00; Ni(s) -1.32 0.48 -0.12; Ni(s) 1.25 0.53 -0.09; Ni(s) -0.10 2.61 0.24; Ni(s) -3.84 0.58 0.09; Ni(s) -2.60 2.69 0.16; Ni(s) -2.57 -1.65 0.14"}}, "notes": ["Whatever has over nine atoms other than H is in a wider cell than the rest. Each energy is taken against its own cell's clean slab."], "run_times": ["a search for a fragment's poses with the learned potential PET-MAD (127 atoms): 1,393 s on 16 vCPUs (AMD EPYC).", "a search for a step's saddles with the learned potential PET-MAD (128 atoms): 5,260 s on 16 vCPUs (Intel Xeon).", "rev-vdW-DF2 search for a saddle and its ends in our DFT code, with the learned potential PET-MAD choosing the steps (128 atoms): 3,587 s on 16 vCPUs (Intel Xeon).", "rev-vdW-DF2 relaxation of a slab in our DFT code (100 atoms): 535 s on 16 vCPUs (Intel Xeon).", "rev-vdW-DF2 single point on a slab in our DFT code, with a search for lower electronic states, 3 runs (100 to 128 atoms): 339 to 577 s each on 16 vCPUs (AMD EPYC, Intel Xeon).", "r²SCAN+rVV10 single point on a slab in our DFT code, with a search for lower electronic states, 2 runs (100 to 128 atoms): 732 to 1,607 s each on 16 vCPUs (Intel Xeon).", "optB88-vdW single point on a slab in our DFT code, with a search for lower electronic states, 2 runs (100 to 128 atoms): 355 to 526 s each on 16 vCPUs (AMD EPYC, Intel Xeon).", "RPBE single point on a slab in our DFT code, with a search for lower electronic states, 2 runs (100 to 128 atoms): 389 to 565 s each on 16 vCPUs (AMD EPYC, Intel Xeon).", "searches for saddles and their ends with a learned potential, and not DFT (128 atoms): 23 s on one shared H100.", "rev-vdW-DF2 force constants of an adsorbate by finite differences in our DFT code, 5 runs (128 atoms): 1,641 to 8,314 s each on 16 vCPUs (AMD EPYC, Intel Xeon)."]}